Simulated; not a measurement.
{"formula": "SrMnOS", "space_group": "Cmc2_1", "property": "magnetocrystalline anisotropy and orbital moments", "method": {"name": "r²SCAN with spin–orbit coupling, in the projected form, by second variation, without the spins' canting", "program": "dft", "known_error": "On insulators with first-row d³ or high-spin d⁵ ions in our tests, it missed the measured anisotropy by up to 0.35 meV per magnetic atom. On eight of those in the DFT code, second variation missed by up to 0.13 meV, which was half of that crystal's measured value, and gave the wrong sign for one with a tiny anisotropy. r²SCAN has no unique form for spins that can tilt. On 60 random magnets with small cells, in the DFT code but with older PAW data and coarser k-meshes, the spin–orbit part in its multicollinear form, which we trust less, differed from the projected form's by a median of 21%, and had the other sign for 6."}, "notes": ["The anisotropy is for 0 K, and includes the dipolar energy. We haven't tested the orbital moments against measurements.", "The remaining notes are on the crystal's structure and ground state.", "r²SCAN can choose the wrong magnetic order, or give one to a crystal that really has none."], "caution": "The crystal's structure or ground state is in some doubt; see the notes after the results.", "values": {"anisotropy_constant_MJ_per_m3": 0.0019, "anisotropy_energy_meV_per_magnetic_atom": 0.0009, "easy_axis": "[3 −2 0]", "hard_axis": "[1 0.13 0]", "direction_is_clear_of_the_known_error": false, "orbital_moments_μB": {"spins along [3 −2 0]": {"Mn": 0.003}, "spins along c": {"Mn": 0.004}}}, "structure": {"cell": {"a": 3.963, "b": 13.534, "c": 6.007}, "sites": [["Sr", "4a", 0, 0.1576, 0], ["Mn", "4a", 0, 0.4367, 0.0796], ["O", "4a", 0, 0.4396, 0.4113], ["S", "4a", 0, 0.1657, 0.4968]], "relaxed_in": "r²SCAN", "starting_structure": "a calculated one from the Open Quantum Materials Database"}, "ground_state": {"method": "r²SCAN", "program": "dft", "energy_above_hull_meV_per_atom": 4, "magnetic_order": "antiferromagnetic"}, "notes_on_the_results": {"notes": ["In the calculated order, spins are opposed in all of the Mn–Mn pairs at 3.46 Å and in all at 3.96 Å. The real crystal's pattern can be another.", "Spin–orbit coupling is added to the collinear state by second variation. In r²SCAN the spin moments within atomic spheres are Mn ±3.74 μB. Without spin–orbit coupling, and on a rough k-mesh, the gap is about 2.6 eV.", "The easiest direction comes out as [3 −2 0]. Spins along c cost 0.0009 meV per magnetic atom more, and along [1 0.13 0], the hardest, 0.0028. The barrier between the first two is K = 0.0019 MJ/m³, to within about 0.0008 from the k-points and their smearing. K is less than semilocal functionals usually miss by in an insulator, so which direction is easier isn't settled. The order has less symmetry than the crystal, and this is for the domain whose spins are reversed by the shortest step along [1 −1 0] and kept by that along [110].", "In meV per magnetic atom, the energy along c less that along [3 −2 0] is made of −0.0182 from spin–orbit coupling in second variation and +0.0192 from the dipolar fields between the atoms (without a sample's shape). Half the change in each element's spin–orbit energy is Sr +0.0007, Mn −0.0150, O +0.0066, S −0.0112. That splits what two elements cause together equally between them, and would add up to the first part if second order were exact.", "Orbital moments are means over a site's atoms, projected on orthogonalised (Löwdin) atomic orbitals, in second variation, and positive where parallel to the atom's spin.", "The dipolar part is summed over the spin density of the run without spin–orbit coupling. It leaves out each atom's field on itself, taking an atom to be all the points that lie nearest to it. With touching spheres as the atoms, it would be +0.0262 meV per magnetic atom, in place of +0.0192.", "In its projected form, r²SCAN sees the spin density only along the direction that is being tested, so a tilt of the spins away from that direction has no exchange field. Symmetry lets the spins cant when they lie along some of these directions. The projected form leaves out the energy of that canting, which can exceed the whole anisotropy, and reverse its sign. Second variation in the multicollinear form, which includes canting but can also give an ion a false anisotropy, above all one of spin ½, would make the whole energy along c less that along [3 −2 0] −0.0019 meV per magnetic atom, in place of +0.0009, and c the easiest direction.", "The finest k-mesh has 288 points, with a smearing of 0.05 eV. The directions are compared by their free energies at that smearing. The PAW data and the cutoff, of 594 eV, are the defaults of the DFT code.", "The remaining notes are on the crystal's structure and ground state.", "Without a U, the gap in r²SCAN of a compound with moments on an open d shell can be several times too narrow."]}, "run_times": {"this_property": ["r²SCAN single point (16 atoms, 36 k-points, spin-polarised): 29 s on 4 vCPUs (Intel Xeon).", "NumPy and SciPy, dipolar sum over the spin density: 12 s on 4 vCPUs (Intel Xeon).", "r²SCAN single point with force-theorem magnetic anisotropy, continued from the converged state, 2 runs (16 atoms, 36 k-points, 288-point k-mesh for the non-self-consistent bands, spin-polarised): 7.5 to 8.3 min each on 4 vCPUs (Intel Xeon).", "Together these used 66 vCPU-minutes."]}}